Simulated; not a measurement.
{"formula": "MgHgSe2", "space_group": "P-4m2", "property": "point defect", "of": {"defect": "F on Se's site"}, "method": {"name": "HSE06 supercell at one k-point, with the atoms held where r²SCAN+rVV10 left them after a search in PBEsol, and corrected for its size", "program": "VASP 6.6.1, with our DFT code for the band gap and the permittivities, and pydefect 0.10.1 for the correction"}, "notes": ["Charges from +1 to −1 were calculated, in a supercell of 48 atoms whose images lie 11.3 Å apart. There, at one mean-value k-point, away from Γ, VASP relaxed twelve defect structures with PBEsol, and then, with r²SCAN+rVV10, the best at each charge that the defect held. A relaxation stops, often at its first step in the second functional, once it is predicted to gain under 4 meV more in the first or 8 meV in the second, and that gain is counted. One that runs out of steps may have up to 50 meV left. The size correction (after Kumagai and Oba) uses a static permittivity of 10.6 to 14.7 by axis.", "Only the nearest neighbours are listed, so longer bonds may be left out.", "A shallow level's depth isn't the hybrid's own, since the model takes its mass and permittivity from the study in r²SCAN.", "The remaining notes are on the crystal's structure and ground state.", "Without spin–orbit coupling, a narrow gap in r²SCAN+rVV10 of a compound of Sb, Te, Hg or Tl can be too wide as well as too narrow."], "caution": "Some of these results are doubtful; see the notes after them.", "values": {"host_band_gap_eV": 1.51, "stable_charges": [1, 0], "transition_levels": [{"charges": "+1/0", "above_valence_band_eV": 1.5, "below_conduction_band_eV": 0.01, "kind": "shallow donor"}]}, "structure": {"cell": {"a": 4.298, "c": 5.941}, "sites": [["Mg", "1a", 0, 0, 0], ["Hg", "1c", 0.5, 0.5, 0.5], ["Se", "2g", 0, 0.5, 0.2355]], "relaxed_in": "r²SCAN+rVV10", "starting_structure": "a guess, made by putting other elements into a structure that a learned potential had relaxed, and scaling its cell"}, "ground_state": {"method": "r²SCAN+rVV10", "program": "our DFT code", "energy_above_hull_meV_per_atom": 37, "magnetic_order": "none"}, "notes_on_the_results": {"notes": ["VASP then ran HSE06 on three of the defect's structures and on the perfect cell, with the atoms held. Those are the states that were stable in r²SCAN or might become so, and the hybrid hasn't tested any other charge. The valence-band top is the perfect cell's highest level, moved by r²SCAN's step from its k-point to the true top, and the gap of 1.5 eV is HSE06's by our DFT code. These values leave out spin–orbit coupling, which narrows the ground state's gap by 0.10 eV.", "As the Fermi level rises through the gap, the defect's charge goes from +1 to 0. (+1/0) is shallow: no deeper state of its electron was found, and a hydrogen-like model with a calculated band mass of 0.13 free-electron masses binds it by roughly 0.01 eV. No negative state was found to be stable in the gap (though the crossing (+1/−1) lies only 0.05 eV inside the conduction band).", "Counting from the valence-band top, the study from r²SCAN+rVV10's energies, in the same gap, has (+1/−1) at 1.29 eV.", "At a charge of +1, it has 2 Mg at 1.90 Å, where Se had 2 Mg at 2.56 Å and 2 Hg at 2.66 Å (of which 2 Hg are now 3.88 to 4.02 Å away), and lies 0.9 Å off the site, and 2 Hg atoms have moved 0.7 Å away from the defect's site.", "Another form of this crystal is 2 meV per atom lower, so this one may be unstable to a distortion that this supercell can't hold."], "on_the_method": {"known_error": "Twenty donors' levels were 0.13 eV from measured ones on average, but the eight deeper than 0.1 eV were 0.3 off and the worst 1.2."}}, "run_times": {"this_property": ["Our DFT code, r²SCAN single point, 2 runs (4 atoms): 6 s (96 k-points) and 11 s (360 k-points) on 4 vCPUs (AMD EPYC).", "Our DFT code, r²SCAN single point with band energies, 2 runs (4 atoms, 96 k-points): 6 s (bands at 3 k-points) and 12 s (bands at 78 k-points) on 4 vCPUs (AMD EPYC).", "Our DFT code, HSE06 single point with band energies (4 atoms, 245 k-points, bands at 3 k-points): 43 s on 16 vCPUs (AMD EPYC).", "Our DFT code, r²SCAN single point with band energies (4 atoms, 245 k-points, bands at 4 k-points): 6 s on 4 vCPUs (AMD EPYC).", "Our DFT code, r²SCAN DFPT Γ-point phonons, permittivity and Born charges with their ground state (4 atoms, 192 k-points, 800-point k-mesh for the density and further k-points of its own for the field's response): 79 s on 4 vCPUs (AMD EPYC).", "Our DFT code, r²SCAN DFPT Γ-point phonons with their ground state (4 atoms, 768 k-points): 23 s on 16 vCPUs (AMD EPYC).", "pydefect, finite-size charge corrections, 16 runs: 2 to 5 s each on 4 vCPUs, summing to 40 s.", "Its runs, timed or not, include those on the perfect crystal, and the semilocal search for the defect's structures."]}}